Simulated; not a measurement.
{"series": "Core levels after adsorption of the monoaminosilanes on bare RuAl(110)", "what_changes": "the amino group", "about": "These values are gathered from the members' own records, and the series may have further members that aren't given here. A pair of members is compared in the methods that have both. The methods disagree on it if two put it in opposite orders, each by more than any stated margin, and it's otherwise too close to tell if one is within that margin. Signs are counted likewise. A percentage is null where the mean size is within the margin. Agreement between methods doesn't show that they're right.", "quantities": [{"quantity": "Si 2p3/2 binding energy from the Fermi level, in eV", "methods_and_checks": ["Plane-wave PAW DFT in VASP 6.6.1, as the difference of total energies with and without a core hole, corrected on a surface for the hole's periodic images. Each functional takes the same structure, which r²SCAN+rVV10 in our DFT code relaxed, mostly from a learned potential's proposal. Each element's binding energies are tied to one measured line, so the functionals' agreement on their size shows little, and it's their changes between members that test them. The runs have a frozen core, and on our test molecules r²SCAN's 2p shifts of Al, Si, P and S were on average 6 to 7% larger than all-electron PySCF's, by up to 0.6 eV, and some metals' were off by as large a share or more. A small shift whose initial- and final-state parts nearly cancel can be off by a larger one. A member with unlike atoms of an element gives the sort that its note names. Unless the quantity names an element, that atom can be of another element from one member to the next, as the one that binds comes first. Outside metals each face has its own zero, its vacuum level, so a change of binding energy between faces includes that of their potentials, and spectra wouldn't show it as it stands. Members can differ in their site and coverage, and their own records have the known errors."], "members": [{"member": "SiH3(NMe2)", "note": "2p3/2 of Si in SiH3(NMe2), bonded to 3 H and N; its sort is unchecked against measurements", "r²SCAN": 101.23, "RPBE": 101.21, "PBEsol": 101.11}, {"member": "SiH3(NEt2)", "note": "2p3/2 of Si in SiH3(NEt2), bonded to 3 H and N; its own record has a doubt; its sort is unchecked against measurements. With a hole in every cell the work function is under 2 eV, so the species probably draws too many electrons.", "r²SCAN": 101.32, "RPBE": 101.34, "PBEsol": 101.22}, {"member": "SiH3(NiPr2)", "note": "2p3/2 of Si in SiH3(NiPr2), bonded to 3 H and N; its own record has a doubt; its sort is unchecked against measurements. With a hole in every cell the work function is under 2 eV, so the species probably draws too many electrons.", "r²SCAN": 101.14, "RPBE": 101.14, "PBEsol": 101.03}], "agreement": {"margin": 0.1, "all methods": {"on_each_member's_sign": {"agree": 3, "disagree": 0}, "on_each_pair's_order": {"agree": 1, "disagree": 0, "too_close_to_tell": 2}}, "RPBE against r²SCAN": {"on_each_member's_sign": {"agree": 3, "disagree": 0}, "on_each_pair's_order": {"agree": 1, "disagree": 0, "too_close_to_tell": 2}, "mean_difference": 0.0, "mean_absolute_difference_as_percent_of_the_mean_size": 0.0, "mean_absolute_difference_in_changes_between_members_as_percent_of_their_mean_size": 22.2}, "PBEsol against r²SCAN": {"on_each_member's_sign": {"agree": 3, "disagree": 0}, "on_each_pair's_order": {"agree": 1, "disagree": 0, "too_close_to_tell": 2}, "mean_difference": -0.11, "mean_absolute_difference_as_percent_of_the_mean_size": 0.1, "mean_absolute_difference_in_changes_between_members_as_percent_of_their_mean_size": 11.1}}}, {"quantity": "shift of the named atom's line from the free molecule's, in eV", "methods_and_checks": ["Plane-wave PAW DFT in VASP 6.6.1, as the difference of total energies with and without a core hole, corrected on a surface for the hole's periodic images. Each functional takes the same structure, which r²SCAN+rVV10 in our DFT code relaxed, mostly from a learned potential's proposal. Each element's binding energies are tied to one measured line, so the functionals' agreement on their size shows little, and it's their changes between members that test them. The runs have a frozen core, and on our test molecules r²SCAN's 2p shifts of Al, Si, P and S were on average 6 to 7% larger than all-electron PySCF's, by up to 0.6 eV, and some metals' were off by as large a share or more. A small shift whose initial- and final-state parts nearly cancel can be off by a larger one. A member with unlike atoms of an element gives the sort that its note names. Unless the quantity names an element, that atom can be of another element from one member to the next, as the one that binds comes first. Outside metals each face has its own zero, its vacuum level, so a change of binding energy between faces includes that of their potentials, and spectra wouldn't show it as it stands. Members can differ in their site and coverage, and their own records have the known errors."], "members": [{"member": "SiH3(NMe2)", "note": "2p3/2 of Si in SiH3(NMe2), bonded to 3 H and N; counted from free SiH3(NMe2)'s Si bonded to 3 H and N; its sort is unchecked against measurements", "r²SCAN": -0.74, "RPBE": -0.87, "PBEsol": -0.77}, {"member": "SiH3(NEt2)", "note": "2p3/2 of Si in SiH3(NEt2), bonded to 3 H and N; counted from free SiH3(NEt2)'s Si bonded to 3 H and N; its own record has a doubt; its sort is unchecked against measurements. With a hole in every cell the work function is under 2 eV, so the species probably draws too many electrons.", "r²SCAN": -0.48, "RPBE": -0.57, "PBEsol": -0.5}, {"member": "SiH3(NiPr2)", "note": "2p3/2 of Si in SiH3(NiPr2), bonded to 3 H and N; counted from free SiH3(NiPr2)'s Si bonded to 3 H and N; its own record has a doubt; its sort is unchecked against measurements. With a hole in every cell the work function is under 2 eV, so the species probably draws too many electrons.", "r²SCAN": -0.53, "RPBE": -0.63, "PBEsol": -0.56}], "agreement": {"margin": 0.1, "all methods": {"on_each_member's_sign": {"agree": 3, "disagree": 0}, "on_each_pair's_order": {"agree": 2, "disagree": 0, "too_close_to_tell": 1}}, "RPBE against r²SCAN": {"on_each_member's_sign": {"agree": 3, "disagree": 0}, "on_each_pair's_order": {"agree": 2, "disagree": 0, "too_close_to_tell": 1}, "mean_difference": -0.107, "mean_absolute_difference_as_percent_of_the_mean_size": 18.3, "mean_absolute_difference_in_changes_between_members_as_percent_of_their_mean_size": 15.4}, "PBEsol against r²SCAN": {"on_each_member's_sign": {"agree": 3, "disagree": 0}, "on_each_pair's_order": {"agree": 2, "disagree": 0, "too_close_to_tell": 1}, "mean_difference": -0.0267, "mean_absolute_difference_as_percent_of_the_mean_size": 4.6, "mean_absolute_difference_in_changes_between_members_as_percent_of_their_mean_size": 3.8}}}, {"quantity": "N 1s binding energy from the Fermi level, in eV", "methods_and_checks": ["Plane-wave PAW DFT in VASP 6.6.1, as the difference of total energies with and without a core hole, corrected on a surface for the hole's periodic images. Each functional takes the same structure, which r²SCAN+rVV10 in our DFT code relaxed, mostly from a learned potential's proposal. Each element's binding energies are tied to one measured line, so the functionals' agreement on their size shows little, and it's their changes between members that test them. The runs have a frozen core, and on our test molecules r²SCAN's 2p shifts of Al, Si, P and S were on average 6 to 7% larger than all-electron PySCF's, by up to 0.6 eV, and some metals' were off by as large a share or more. A small shift whose initial- and final-state parts nearly cancel can be off by a larger one. A member with unlike atoms of an element gives the sort that its note names. Unless the quantity names an element, that atom can be of another element from one member to the next, as the one that binds comes first. Outside metals each face has its own zero, its vacuum level, so a change of binding energy between faces includes that of their potentials, and spectra wouldn't show it as it stands. Members can differ in their site and coverage, and their own records have the known errors."], "members": [{"member": "SiH3(NMe2)", "note": "1s of N in SiH3(NMe2), bonded to 2 C and Si, and to Ru of the surface; its sort is unchecked against measurements", "r²SCAN": 399.52, "RPBE": 399.56, "PBEsol": 399.66}, {"member": "SiH3(NEt2)", "note": "1s of N in SiH3(NEt2), bonded to 2 C and Si; its sort is unchecked against measurements", "r²SCAN": 398.59, "RPBE": 398.63, "PBEsol": 398.7}, {"member": "SiH3(NiPr2)", "note": "1s of N in SiH3(NiPr2), bonded to 2 C and Si; its sort is unchecked against measurements", "r²SCAN": 398.43, "RPBE": 398.45, "PBEsol": 398.53}], "agreement": {"margin": 0.1, "all methods": {"on_each_member's_sign": {"agree": 3, "disagree": 0}, "on_each_pair's_order": {"agree": 3, "disagree": 0}}, "RPBE against r²SCAN": {"on_each_member's_sign": {"agree": 3, "disagree": 0}, "on_each_pair's_order": {"agree": 3, "disagree": 0}, "mean_difference": 0.0333, "mean_absolute_difference_as_percent_of_the_mean_size": 0.0, "mean_absolute_difference_in_changes_between_members_as_percent_of_their_mean_size": 1.8}, "PBEsol against r²SCAN": {"on_each_member's_sign": {"agree": 3, "disagree": 0}, "on_each_pair's_order": {"agree": 3, "disagree": 0}, "mean_difference": 0.117, "mean_absolute_difference_as_percent_of_the_mean_size": 0.0, "mean_absolute_difference_in_changes_between_members_as_percent_of_their_mean_size": 3.7}}}, {"quantity": "C 1s binding energy from the Fermi level, in eV", "methods_and_checks": ["Plane-wave PAW DFT in VASP 6.6.1, as the difference of total energies with and without a core hole, corrected on a surface for the hole's periodic images. Each functional takes the same structure, which r²SCAN+rVV10 in our DFT code relaxed, mostly from a learned potential's proposal. Each element's binding energies are tied to one measured line, so the functionals' agreement on their size shows little, and it's their changes between members that test them. The runs have a frozen core, and on our test molecules r²SCAN's 2p shifts of Al, Si, P and S were on average 6 to 7% larger than all-electron PySCF's, by up to 0.6 eV, and some metals' were off by as large a share or more. A small shift whose initial- and final-state parts nearly cancel can be off by a larger one. A member with unlike atoms of an element gives the sort that its note names. Unless the quantity names an element, that atom can be of another element from one member to the next, as the one that binds comes first. Outside metals each face has its own zero, its vacuum level, so a change of binding energy between faces includes that of their potentials, and spectra wouldn't show it as it stands. Members can differ in their site and coverage, and their own records have the known errors."], "members": [{"member": "SiH3(NMe2)", "note": "1s of C in SiH3(NMe2), bonded to 3 H and N; its sort is unchecked against measurements", "r²SCAN": 285.8, "RPBE": 285.78, "PBEsol": 285.71}, {"member": "SiH3(NEt2)", "note": "1s of C in SiH3(NEt2), bonded to 2 H, N and C; the mean of 1 at 285.60 and 1 at 285.38 in r²SCAN; its sort is unchecked against measurements", "r²SCAN": 285.49, "RPBE": 285.48, "PBEsol": 285.47}, {"member": "SiH3(NiPr2)", "note": "1s of C in SiH3(NiPr2), bonded to H, N and 2 C; its sort is unchecked against measurements", "r²SCAN": 285.88, "RPBE": 285.87, "PBEsol": 285.89}], "agreement": {"margin": 0.1, "all methods": {"on_each_member's_sign": {"agree": 3, "disagree": 0}, "on_each_pair's_order": {"agree": 2, "disagree": 0, "too_close_to_tell": 1}}, "RPBE against r²SCAN": {"on_each_member's_sign": {"agree": 3, "disagree": 0}, "on_each_pair's_order": {"agree": 2, "disagree": 0, "too_close_to_tell": 1}, "mean_difference": -0.0133, "mean_absolute_difference_as_percent_of_the_mean_size": 0.0, "mean_absolute_difference_in_changes_between_members_as_percent_of_their_mean_size": 2.6}, "PBEsol against r²SCAN": {"on_each_member's_sign": {"agree": 3, "disagree": 0}, "on_each_pair's_order": {"agree": 2, "disagree": 0, "too_close_to_tell": 1}, "mean_difference": -0.0333, "mean_absolute_difference_as_percent_of_the_mean_size": 0.0, "mean_absolute_difference_in_changes_between_members_as_percent_of_their_mean_size": 25.6}}}, {"quantity": "shift from the substrate's own line, of a surface atom that the species has changed, in eV", "methods_and_checks": ["Plane-wave PAW DFT in VASP 6.6.1, as the difference of total energies with and without a core hole, corrected on a surface for the hole's periodic images. Each functional takes the same structure, which r²SCAN+rVV10 in our DFT code relaxed, mostly from a learned potential's proposal. Each element's binding energies are tied to one measured line, so the functionals' agreement on their size shows little, and it's their changes between members that test them. The runs have a frozen core, and on our test molecules r²SCAN's 2p shifts of Al, Si, P and S were on average 6 to 7% larger than all-electron PySCF's, by up to 0.6 eV, and some metals' were off by as large a share or more. A small shift whose initial- and final-state parts nearly cancel can be off by a larger one. A member with unlike atoms of an element gives the sort that its note names. Unless the quantity names an element, that atom can be of another element from one member to the next, as the one that binds comes first. Outside metals each face has its own zero, its vacuum level, so a change of binding energy between faces includes that of their potentials, and spectra wouldn't show it as it stands. Members can differ in their site and coverage, and their own records have the known errors."], "members": [{"member": "SiH3(NMe2)", "note": "3d5/2 of surface Ru bonded to 6 Al and 4 Ru, and to N of the species; its sort is unchecked against measurements", "r²SCAN": 0.22, "RPBE": 0.2, "PBEsol": 0.22}, {"member": "SiH3(NEt2)", "note": "3d5/2 of surface Ru bonded to H, 6 Al and 4 Ru; its sort is unchecked against measurements", "r²SCAN": -0.03, "RPBE": -0.04, "PBEsol": -0.02}, {"member": "SiH3(NiPr2)", "note": "3d5/2 of surface Ru bonded to H, 6 Al and 4 Ru; its sort is unchecked against measurements", "r²SCAN": -0.04, "RPBE": -0.06, "PBEsol": -0.03}], "agreement": {"margin": 0.1, "all methods": {"on_each_member's_sign": {"agree": 1, "disagree": 0, "too_close_to_tell": 2}, "on_each_pair's_order": {"agree": 2, "disagree": 0, "too_close_to_tell": 1}}, "RPBE against r²SCAN": {"on_each_member's_sign": {"agree": 1, "disagree": 0, "too_close_to_tell": 2}, "on_each_pair's_order": {"agree": 2, "disagree": 0, "too_close_to_tell": 1}, "mean_difference": -0.0167, "mean_absolute_difference_as_percent_of_the_mean_size": null, "mean_absolute_difference_in_changes_between_members_as_percent_of_their_mean_size": 3.8}, "PBEsol against r²SCAN": {"on_each_member's_sign": {"agree": 1, "disagree": 0, "too_close_to_tell": 2}, "on_each_pair's_order": {"agree": 2, "disagree": 0, "too_close_to_tell": 1}, "mean_difference": 0.00667, "mean_absolute_difference_as_percent_of_the_mean_size": null, "mean_absolute_difference_in_changes_between_members_as_percent_of_their_mean_size": 3.8}}}]}